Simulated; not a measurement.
{"formula": "BaLa2Te4", "space_group": "Cmcm", "property": "relaxed structure and formation energy", "method": {"name": "r²SCAN+rVV10", "program": "dft"}, "notes": ["A learned potential took the relaxation's first steps, and DFT finished it. No distortion of lower symmetry was looked for, except any that an order of spins or orbitals brings, so the crystal may be unstable against one.", "The values with spin–orbit coupling rest on a further run, with no atom moved. All the others leave it out.", "The hull is built from a list of measured and predicted phases of these elements, in the same method. Most of those were relaxed by a learned potential and then loosely by DFT, which in a few left the potential's cell as it was.", "A label such as Te1 counts that element's sites, in the structure's order.", "The formation energy is relative to bcc Ba, double hcp La and trigonal Te.", "Without spin–orbit coupling, a narrow gap in r²SCAN+rVV10 of a compound of Sb, Te, Hg or Tl can be too wide as well as too narrow.", "With spin–orbit coupling a gap in r²SCAN+rVV10 is usually too narrow, so it needn't be nearer the real one than the gap without."], "structure": {"cell": {"a": 4.644, "b": 15.161, "c": 15.645}, "sites": [["Ba", "4c", 0, 0.1117, 0.25], ["La", "8f", 0, 0.3654, 0.0671], ["Te", "4a", 0, 0, 0], ["Te", "4c", 0, 0.4468, 0.25], ["Te", "8f", 0, 0.2707, 0.6182]], "relaxed_in": "r²SCAN+rVV10", "before_relaxation": {"source": "a calculated one from the Alexandria database", "space_group": "Cmcm", "cell": {"a": 4.674, "b": 15.256, "c": 15.744}, "sites": [["Ba", "4c", 0, 0.1113, 0.25], ["La", "8f", 0, 0.3658, 0.0669], ["Te", "4a", 0, 0, 0], ["Te", "4c", 0, 0.4461, 0.25], ["Te", "8f", 0, 0.2696, 0.6174]]}}, "values": {"formation_energy_eV_per_atom": -1.912, "energy_above_hull_meV_per_atom": 46, "cohesive_energy_eV_per_atom": 4.87, "band_gap_eV": 1.07, "gap_is_direct": false, "least_direct_gap_eV": 1.29, "density_g_per_cm3": 5.58, "volume_Å3_per_atom": 39.34, "magnetic_order": "none", "formation_energy_with_spin_orbit_eV_per_atom": -1.906, "band_gap_with_spin_orbit_eV": 0.88, "least_direct_gap_with_spin_orbit_eV": 1.19, "dimensions_of_bonding": 3, "is_polar": false, "nearest_neighbours_Å": {"La–Te": 3.12, "Ba–Te": 3.41}, "neighbours": {"Ba": "8 Te (2 at 3.41, 4 at 3.58 and 2 at 4.26 Å) [1 more Te at 5.08 Å]", "La": "6 Te at 3.12 to 3.26 Å [LaTe₆ octahedron, angles 86 to 93°]", "Te1": "4 La at 3.26 Å and 2 Ba at 4.26 Å", "Te2": "2 La at 3.12 Å and 2 Ba at 3.41 Å", "Te3": "3 La (2 at 3.21 and 1 at 3.24 Å) and 2 Ba at 3.58 Å"}, "lowest_mixture_of_other_formulas": [{"formula": "La2Te3", "space_group": "Pnma", "share_of_atoms": 0.714, "formation_energy_eV_per_atom": -1.885, "structure_is_by_analogy": true}, {"formula": "BaTe", "space_group": "Fm-3m", "share_of_atoms": 0.286, "formation_energy_eV_per_atom": -2.114, "structure_is_from": "the Materials Project"}], "energy_above_that_mixture_meV_per_atom": 38}, "notes_on_the_results": {"notes": ["Through its 8 Te, Ba shares faces with 2 Ba, edges with 10 La, and corners with 2 Ba and 4 La. Through its 6 Te, La shares edges with 5 Ba and 5 La, and corners with 2 Ba and 3 La (La–Te–La 133 to 180°).", "The crystal lies 46 meV per atom above another structure of this formula, one built by analogy in space group I-42d. That structure has a formation energy of −1.958 eV per atom and 34.3 Å³ per atom, and is listed with 14 atoms in its primitive cell. On its own mesh of k-points, that structure's gap is 1.6 eV in r²SCAN+rVV10.", "No moments survive from a start with parallel spins.", "The band gap is indirect, from Γ to the zone-boundary point k = (0, 1, 0). The least direct gap lies at a point near k = (0, 0.82, 0). Here k is in the reciprocal axes of the conventional cell."], "on_the_method": {"known_error": "On compounds with a large volume per atom in our tests, it missed measured formation enthalpies by 0.06 eV per atom and volumes by 1.7% on average. Its competing phases and elements may have used any of our builds. Put on one zero, their energies agreed within 0.13 meV per atom in nine of ten, but about one magnetic run in fifty ended in another state."}}, "run_times": {"relaxation_and_ground_state": ["The learned potential PET-MAD, first guess at the structure, which DFT may not use (14 atoms): 28 s on 4 vCPUs (Intel Xeon).", "r²SCAN+rVV10 single point, 2 runs (14 atoms): 15 s (12 k-points) and 32 s (24 k-points, spin-polarised) on 4 vCPUs (AMD EPYC).", "r²SCAN+rVV10 relaxation, 2 runs (14 atoms): 12 s (80 k-points, 2 steps) and 15 s (24 k-points, 6 steps) on 16 vCPUs (AMD EPYC).", "r²SCAN+rVV10 single point with band energies (14 atoms, 24 k-points, bands at 28 k-points): 11 s on 16 vCPUs (AMD EPYC).", "r²SCAN+rVV10 single point with band energies, 2 runs (14 atoms, 24 k-points): 20 s (bands at 8 k-points) and 22 s (bands at 7 k-points) on 4 vCPUs.", "r²SCAN+rVV10+SOC single point with band energies, 2 runs (14 atoms, 12 k-points): 21 s (bands at 11 k-points) and 27 s (with a search for the band edges over many further k-points) on 16 vCPUs (AMD EPYC).", "Together these used 31 vCPU-minutes."]}}